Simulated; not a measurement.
{"formula": "HfTiMn2", "space_group": "P4/mmm", "property": "Bader charges", "method": {"name": "r²SCAN, with Bader's analysis of the density", "program": "our DFT code", "known_error": "In our tests on over 100 crystals, our DFT code's and VASP's mean charges of an element differed by 0.01 e in the median, and by about 0.3 e at most, in perchlorates, where our DFT code's match a calculation with all the electrons."}, "notes": ["A Bader charge is not an oxidation state: in a salt it's usually smaller, and in an alloy it also counts how the atoms share the space.", "Our own script averages the atoms' charges, and gives any maximum of the density on a bond between two like atoms of a non-metal or metalloid to those atoms.", "Electrons between the atoms, as in an electride, count as an atom's unless the density has a maximum there.", "The values leave out spin–orbit coupling.", "The remaining notes are on the crystal's structure and ground state.", "r²SCAN can give a metal moments that are too large, or that the real one lacks, and can choose the wrong order.", "r²SCAN's large moments on Mn made several metals' volumes over 5% too large in our tests."], "structure": {"cell": {"a": 4.493, "c": 3.229}, "sites": [["Hf", "1a", 0, 0, 0], ["Ti", "1c", 0.5, 0.5, 0], ["Mn", "2e", 0, 0.5, 0.5]], "relaxed_in": "r²SCAN", "starting_structure": "a calculated one from the Alexandria database"}, "values": {"mean_charges_e": {"Hf": 0.91, "Ti": 1.02, "Mn": -0.96}, "mean_basin_volumes_Å3": {"Hf": 16.1, "Ti": 12.2, "Mn": 18.5}}, "ground_state": {"method": "r²SCAN", "program": "our DFT code", "energy_above_hull_meV_per_atom": 111, "magnetic_order": "ferrimagnetic"}, "run_times": {"this_property": ["Our DFT code, r²SCAN single point with Bader charges (4 atoms, 3,328 k-points, spin-polarised): 2.0 min on 4 vCPUs (Intel Xeon)."]}}